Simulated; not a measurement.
{"formula": "RbBrF2", "space_group": "P6_3/mmc", "property": "effective masses", "method": {"name": "r²SCAN without spin–orbit coupling or phonons, as the bare bands' conductivity masses, averaged over each edge's carriers at 300 K", "program": "The DFT code and BoltzTraP2 26.3.1", "known_error": "We have no test on bands as narrow as its holes', whose masses depend strongly on the functional, and whose real carriers often hop as small polarons, while in our tests the electrons' masses of 12 semiconductors were 8% off HSE06's."}, "notes": ["A carrier's mass is the harmonic mean over directions.", "The distance to the next band is the least at one k-point, among the states within 0.1 eV of the edge.", "Spin–orbit coupling splits a degenerate valence top, and can make the holes' density-of-states mass lighter.", "The remaining notes are on the crystal's structure and ground state.", "The gap of a halide in r²SCAN is typically 25 to 35% too narrow, by our tests."], "values": {"electron_mass_mₑ": 1.2, "electron_masses_by_direction_mₑ": {"in the ab plane": 1.7, "along c": 0.78}, "electron_density_of_states_mass_mₑ": 1.3, "effective_density_of_conduction_states_at_300_K_per_cm3": 3.6e+19, "conduction_bottom_at": "Γ", "distance_to_the_next_conduction_band_eV": 0.49, "hole_mass_mₑ": 5.8, "hole_masses_by_direction_mₑ": {"in the ab plane": 5.3, "along c": 6.9}, "hole_density_of_states_mass_mₑ": 8.2, "effective_density_of_valence_states_at_300_K_per_cm3": 5.9e+20, "valence_top_at": "Γ", "distance_to_the_next_valence_band_eV": 0.0}, "structure": {"cell": {"a": 4.61, "c": 11.743}, "sites": [["Rb", "2a", 0, 0, 0], ["Br", "2c", "1/3", "2/3", 0.25], ["F", "4f", "1/3", "2/3", 0.0817]], "relaxed_in": "r²SCAN", "starting_structure": "a calculated one from the Alexandria database"}, "ground_state": {"method": "r²SCAN", "program": "dft", "energy_above_hull_meV_per_atom": 0, "magnetic_order": "none"}, "notes_on_the_results": {"notes": ["Two bands meet at the valence top, to within 5 meV."]}, "run_times": {"this_property": ["r²SCAN single point with band energies, 3 runs (8 atoms, 50 k-points): from 11 s (bands at 66 k-points) to 16 s (bands at 36 k-points) on 4 vCPUs (Intel Xeon), summing to 39 s.", "r²SCAN single point with band energies, 2 runs (8 atoms, 50 k-points, bands at 320 k-points): 8 to 9 s each on 16 vCPUs (Intel Xeon).", "BoltzTraP2, band interpolation and Boltzmann transport (8 atoms, 6 bands, 141 irreducible k-points): 5 s on 4 vCPUs (Intel Xeon).", "Together these used 7.5 vCPU-minutes."]}}